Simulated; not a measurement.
{"formula": "Li2BiInSe4", "space_group": "P2/m", "property": "Bader charges", "method": {"name": "r²SCAN, with Bader's analysis of the density", "program": "our DFT code", "known_error": "In our tests on over 100 crystals, our DFT code's and VASP's mean charges of an element differed by 0.01 e in the median, and by about 0.3 e at most, in perchlorates, where our DFT code's match a calculation with all the electrons."}, "notes": ["A Bader charge is not an oxidation state: in a salt it's usually smaller, and in an alloy it also counts how the atoms share the space.", "Our own script averages the atoms' charges, and gives any maximum of the density on a bond between two like atoms of a non-metal or metalloid to those atoms.", "The values leave out spin–orbit coupling."], "caution": "The crystal's structure or ground state is in some doubt; see the notes after the results.", "structure": {"cell": {"a": 6.955, "b": 4.022, "c": 6.974, "beta": 109.28}, "sites": [["Li", "1a", 0, 0, 0], ["Li", "1f", 0, 0.5, 0.5], ["Bi", "1e", 0.5, 0.5, 0], ["In", "1g", 0.5, 0, 0.5], ["Se", "2m", 0.2414, 0, 0.735], ["Se", "2n", 0.2527, 0.5, 0.2654]], "relaxed_in": "r²SCAN", "starting_structure": "a calculated one from the Alexandria database"}, "values": {"mean_charges_e": {"Li": 0.91, "Bi": 1.19, "In": 1.26, "Se": -1.07}, "mean_basin_volumes_Å3": {"Li": 4.1, "Bi": 22.5, "In": 17.0, "Se": 34.1}}, "ground_state": {"method": "r²SCAN", "program": "our DFT code", "energy_above_hull_meV_per_atom": 45, "magnetic_order": "none"}, "notes_on_the_results": {"notes": ["The remaining notes are on the crystal's structure and ground state.", "Spin–orbit coupling narrows the gap in r²SCAN little, if at all. In our tests on such compounds of Pb, Bi or Po, that gap was typically 20 to 30% narrower than HSE06's, which may itself be too wide."]}, "run_times": {"this_property": ["Our DFT code, r²SCAN single point with Bader charges (8 atoms, 224 k-points): 37 s on 4 vCPUs (Intel Xeon)."]}}